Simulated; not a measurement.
{"formula": "In2SnSbTe4", "space_group": "P2/m", "property": "electric field gradients and quadrupole couplings", "method": {"name": "r²SCAN+rVV10", "program": "dft", "known_error": "In our tests on 74 crystals, 83 quadrupole couplings of various elements lay typically 10% from the measured ones, and within 25% four times in five, though small ones can be far off."}, "notes": ["The gradients are for atoms at rest. Vzz is the tensor's principal value of largest size. A coupling is the size of eQVzz/h, for the isotope's tabulated quadrupole moment Q (Stone, IAEA, INDC(NDS)-0833, 2021). A site's number counts its element's sites in the structure's order.", "Spin–orbit coupling is left out, which can move the gradients at and beside In, Sn, Sb and Te. In our tests it moved some heavy elements' by next to nothing, and Bi's in Bi₂Se₃ by over half."], "caution": "Some of these results are doubtful; see the notes after them.", "structure": {"cell": {"a": 7.661, "b": 4.415, "c": 7.712, "beta": 109.12}, "sites": [["In", "1a", 0, 0, 0], ["In", "1e", 0.5, 0.5, 0], ["Sn", "1f", 0, 0.5, 0.5], ["Sb", "1g", 0.5, 0, 0.5], ["Te", "2m", 0.2514, 0, 0.75], ["Te", "2n", 0.254, 0.5, 0.2535]], "relaxed_in": "r²SCAN+rVV10", "starting_structure": "a calculated one from the Alexandria database"}, "values": {"sites": {"In1": {"Vzz_1e21_V_per_m2": -0.96, "asymmetry": 0.63, "isotope": "115In", "quadrupole_coupling_size_MHz": 17.9, "highest_NQR_line_MHz": 2.89}, "In2": {"Vzz_1e21_V_per_m2": null}, "Sn": {"Vzz_1e21_V_per_m2": null}, "Sb": {"Vzz_1e21_V_per_m2": -1.21, "asymmetry": 0.33, "Vzz_axis": "at 78° to its shortest bond (to Te)", "isotope": "121Sb", "quadrupole_coupling_size_MHz": 15.9, "highest_NQR_line_MHz": 4.68}, "Te1": {"Vzz_1e21_V_per_m2": 7.75, "asymmetry": 0.26}, "Te2": {"Vzz_1e21_V_per_m2": -7.44, "asymmetry": 0.11}}}, "ground_state": {"method": "r²SCAN+rVV10", "program": "dft", "energy_above_hull_meV_per_atom": 69, "magnetic_order": "none"}, "notes_on_the_results": {"notes": ["In 10²¹ V/m², Vzz comes out as +0.33 (asymmetry 0.88) at In2 and −0.31 (asymmetry 0.46) at Sn. That isn't given as a value, since it changes much with the k-points.", "At Sb, a coarser mesh of k-points changes the gradient by 8%.", "By Löwdin's projections, Sb's p orbital along the axis of Vzz holds 0.94 electrons, and the two across it 0.94 each on average. These counts move charge from anions to cations, so they compare only between sites with like neighbours, and to about 0.03 electron. In our tests an imbalance of under 0.2 electron followed the gradient poorly.", "At In1, Te1 and Te2, a coarser mesh of k-points may change the gradient by up to a quarter, or by 0.04 × 10²¹ V/m² where it is small.", "Where the asymmetry is near 1, Vzz's sign and axis say little."]}, "run_times": {"this_property": ["r²SCAN+rVV10 single point with electric field gradients, 2 runs (8 atoms): 17 s (770 k-points) and 27 s (1,620 k-points) on 16 vCPUs (AMD EPYC).", "r²SCAN+rVV10 single point (8 atoms, 384 k-points): 16 s on 16 vCPUs (AMD EPYC).", "Together these used 16 vCPU-minutes."]}}